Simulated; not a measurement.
{"material": "amorphous SiO₂/largely crystalline HfO₂ with an oxide layer of Al, at 3.6×10¹⁴ cations/cm²", "family": "thinner and thicker dipole layers between amorphous silica and largely crystalline hafnia", "design": {"dopant": "Al", "codopant": null, "share": 50, "cations": 4}, "added_cations_1e14_per_cm2": {"Al": 3.63}, "method": "Learned potentials made this structure. NEP89 quenched the two films, and PET-MAD relaxed them, and then, with every mass set to 25 u, melted the middle of the stack at 5000 K, held it at 3200 K for 4.5 ps, cooled it to 1400 K in 9 ps and then to 100 K, and relaxed it. r²SCAN at 500 eV (PAW, Γ point, dipole correction) then relaxed it for up to 12 steps, towards 0.12 eV/Å. Atoms tagged 0 stayed where the potentials put them, and those tagged 2 moved as one body. The undoped stacks' and crystalline oxides' values were calculated beforehand in the DFT code, with the same PAW files. A threshold shift is the vacuum step of a blank, which is the same stack with a layer of HfO₂, less this stack's. The blank's layer has as many cations as this one. What HSE06 adds to the blank is taken from a blank with eight. No cell was tested for whether bonds still join the silica to the hafnia.", "check_against_measurements": "At this dose the method failed its check. With La, Al and Y, mean shifts from the blank were 0.165 V off, where predicting no shift gives 0.166, though the three came out in the measured order. From the stack with no layer, which wasn't the check's zero, they were 0.05 V off. The measured values were interpolated or scaled from other doses, and the other elements and quantities are unchecked at this one. Measured with Al alone, in other stacks: +40 mV for each 10¹⁴/cm² (Suarez-Segovia et al., IEEE Electron Device Letters), and +0.12 V for 0.56 nm of its oxide (Zheng et al., IEEE Transactions on Electron Devices, 2022).", "limits": "There is no silicon channel, gate metal or fixed charge, and the layer was put at the interface by hand. The potentials have no explicit long-range electrostatics. PET-MAD's energies favour large dipoles more than r²SCAN's do, so it probably exaggerates differences between layers. The slab's free faces can set its gap. The melt's height is fixed by an assumed volume for each oxide, which the added thickness mostly repeats.", "note": "This is one small glass. Its step scatters from glass to glass by 0.6 to 1.2 V, depending on the layer, so only the mean of many is a prediction. A state's shares are as the DFT code divides it among the atoms, and another division would give other shares.", "zero_of_the_shifts": "The blank only adds HfO₂ to HfO₂, which should shift nothing, yet its vacuum step lies 0.21 ± 0.05 V from that of the stack with no layer, for an unknown cause. So the zero of these shifts is unsure by about that much, and those from the blank were mostly more negative than the measured ones.", "threshold_shift_of_all_cells_V": {"mean": 0.254, "standard_error": 0.081, "cells": 128, "mean_from_the_stack_with_no_layer": 0.468}, "r2SCAN": {"vacuum_step_hafnia_less_silica_eV": -3.135, "slab_gap_eV": 2.551, "highest_filled_state_shares": {"O": 0.95, "Si": 0.04, "Hf": 0.0, "Al": 0.01}, "lowest_empty_state_shares": {"O": 0.4, "Si": 0.0, "Hf": 0.59, "Al": 0.02}, "threshold_shift_V": 1.625, "largest_force_left_eV_per_angstrom": 0.09, "dopants": {"Al": {"effective_coordination_number": 4.16, "oxygen_bond_angstrom": 1.803, "share_of_its_oxygens_on_Si": 0.44, "share_of_its_oxygens_on_Hf": 0.69}}, "Si_O_Si_bridges": 42, "oxygens_on_one_Si": 12, "O_O_bonds": 0}, "structure_from_the_learned_potentials": {"cell_angstrom": [10.5, 10.5, 28.0], "elements": "O O O O O O Si O Si Si Si O O O O O Si Si Si O O O O O O Si Si Si O O O Si O O O O Si O O O O Si O O O O Si Si O O Si Si O O Si O O O O O Si Si Si Si O O O Si O O O Si O O Hf O O Hf O Hf O O O Hf O Hf O O O O Hf O Hf Hf Hf Hf O O O O O O Hf O O O Hf O Hf O O O O Hf O O Hf Hf O O O Hf O O Hf O Hf O O O Hf Hf O O O Hf Hf O O O O Hf O O Al Al O O Al O O O Al O", "tags": "1011100110110100010100100110001000010111100100001000111100111110010101012111221222212211122121112112112221111211222212122112211221112212211122211111111111", "positions_angstrom": [[7.98, 2.253, 10.559], [5.072, 6.774, 6.794], [5.118, 6.644, 10.409], [7.921, 4.294, 11.984], [3.013, 7.967, 11.616], [7.881, 7.636, 6.456], [1.552, 8.604, 6.799], [7.861, 6.599, 10.567], [4.82, 5.147, 9.82], [4.148, 9.952, 6.631], [0.747, 2.163, 12.986], [4.169, 4.19, 13.774], [2.979, 3.093, 6.701], [4.546, 2.112, 12.495], [3.766, 5.393, 8.523], [9.77, 1.144, 8.888], [4.413, 2.364, 6.932], [7.446, 9.948, 11.269], [8.202, 1.289, 9.292], [1.697, 6.184, 12.937], [1.189, 4.68, 8.282], [5.832, 3.13, 6.624], [0.819, 0.41, 13.048], [2.469, 7.542, 7.663], [9.342, 5.638, 5.735], [1.552, 7.212, 11.678], [4.824, 0.643, 11.916], [9.357, 4.074, 6.182], [6.7, 7.83, 8.648], [0.802, 9.751, 7.662], [3.951, 4.316, 11.009], [0.252, 5.694, 9.144], [4.373, 0.968, 6.084], [9.897, 6.681, 8.143], [2.63, 5.498, 6.2], [6.284, 4.516, 9.563], [3.447, 0.871, 9.085], [10.003, 2.442, 12.044], [0.594, 10.086, 10.4], [4.989, 7.277, 13.43], [1.119, 6.576, 10.262], [7.42, 2.819, 6.904], [1.883, 1.278, 8.902], [2.106, 2.917, 12.504], [0.444, 3.66, 6.094], [4.423, 2.023, 8.52], [1.805, 4.212, 6.826], [0.62, 0.262, 8.902], [6.429, 0.553, 11.866], [3.784, 10.035, 8.224], [9.432, 7.019, 6.603], [6.34, 7.835, 7.07], [6.533, 8.634, 11.259], [9.68, 4.779, 9.897], [6.555, 7.387, 10.203], [0.161, 5.345, 15.355], [8.34, 2.939, 5.496], [7.462, 1.465, 7.837], [1.026, 8.134, 18.291], [3.904, 0.538, 10.592], [3.903, 8.362, 12.917], [3.676, 3.472, 12.353], [0.766, 3.879, 15.499], [3.541, 6.37, 7.248], [8.438, 3.956, 7.58], [7.741, 10.302, 9.73], [2.795, 9.296, 5.926], [8.376, 2.793, 12.125], [5.598, 9.187, 6.506], [8.905, 9.986, 12.044], [0.24, 7.899, 6.059], [0.019, 9.837, 11.884], [7.602, 3.062, 20.486], [2.329, 5.063, 18.499], [1.997, 10.117, 18.39], [8.772, 6.839, 16.847], [7.602, 10.063, 20.487], [3.764, 1.308, 20.983], [8.712, 4.763, 18.865], [1.098, 6.557, 22.078], [7.646, 1.31, 22.443], [10.13, 6.559, 20.684], [10.13, 3.059, 20.686], [7.406, 3.245, 18.377], [2.393, 4.808, 22.454], [1.099, 3.057, 22.079], [6.648, 4.582, 14.948], [0.342, 2.624, 14.517], [8.752, 1.337, 18.844], [7.646, 4.81, 22.441], [6.353, 3.057, 22.073], [3.487, 8.069, 18.781], [9.016, 4.808, 20.971], [2.134, 3.058, 18.336], [5.265, 5.895, 14.831], [7.313, 9.967, 18.366], [10.452, 1.308, 22.499], [6.234, 4.767, 18.172], [8.788, 8.47, 18.868], [5.206, 1.307, 22.504], [3.562, 6.699, 15.968], [3.457, 1.116, 18.807], [1.099, 10.057, 22.079], [10.452, 4.809, 22.5], [2.352, 6.561, 20.497], [3.258, 9.85, 16.753], [9.886, 8.377, 17.018], [6.223, 1.417, 18.346], [4.742, 1.106, 17.057], [10.128, 10.057, 20.688], [0.483, 8.346, 12.254], [6.092, 6.882, 16.401], [4.877, 10.058, 20.691], [6.353, 6.557, 22.072], [2.393, 1.311, 22.455], [5.206, 8.307, 22.504], [1.761, 6.528, 14.868], [9.016, 1.308, 20.971], [0.909, 1.326, 18.624], [2.351, 3.062, 20.496], [7.603, 6.562, 20.486], [7.422, 6.432, 18.22], [0.534, 3.164, 16.979], [2.394, 8.31, 22.453], [3.765, 8.307, 20.981], [8.711, 10.106, 16.856], [1.995, 10.125, 15.001], [5.206, 4.808, 22.504], [7.645, 8.309, 22.44], [8.187, 2.607, 16.514], [4.766, 8.167, 17.143], [9.807, 1.397, 17.182], [10.452, 8.306, 22.501], [4.877, 3.058, 20.691], [2.807, 8.492, 14.16], [6.353, 10.056, 22.073], [9.016, 8.308, 20.971], [0.705, 8.134, 15.469], [6.233, 8.166, 18.605], [5.83, 9.874, 16.827], [4.877, 6.557, 20.689], [3.764, 4.807, 20.983], [2.351, 10.064, 20.497], [2.922, 1.341, 14.944], [7.965, 4.894, 10.331], [3.698, 2.984, 15.166], [5.452, 2.213, 15.5], [7.855, 2.237, 13.563], [2.152, 6.804, 18.743], [2.327, 4.223, 15.312], [3.59, 2.876, 17.029], [0.729, 10.443, 16.597], [7.088, 2.9, 14.987], [4.368, 9.915, 12.87]]}, "structure_after_r2SCAN": {"cell_angstrom": [10.5, 10.5, 28.0], "elements": "O O O O O O Si O Si Si Si O O O O O Si Si Si O O O O O O Si Si Si O O O Si O O O O Si O O O O Si O O O O Si Si O O Si Si O O Si O O O O O Si Si Si Si O O O Si O O O Si O O Hf O O Hf O Hf O O O Hf O Hf O O O O Hf O Hf Hf Hf Hf O O O O O O Hf O O O Hf O Hf O O O O Hf O O Hf Hf O O O Hf O O Hf O Hf O O O Hf Hf O O O Hf Hf O O O O Hf O O Al Al O O Al O O O Al O", "tags": "1011100110110100010100100110001000010111100100001000111100111110010101012111221222212211122121112112112221111211222212122112211221112212211122211111111111", "positions_angstrom": [[7.837, 2.28, 10.492], [5.072, 6.774, 6.794], [5.076, 6.628, 10.405], [7.959, 4.309, 11.972], [2.94, 8.048, 11.513], [7.881, 7.636, 6.456], [1.552, 8.604, 6.799], [7.819, 6.634, 10.615], [4.811, 5.136, 9.795], [4.148, 9.952, 6.631], [0.62, 2.075, 12.805], [3.893, 4.186, 13.684], [2.979, 3.093, 6.701], [4.473, 2.114, 12.485], [3.766, 5.393, 8.523], [9.77, 1.144, 8.888], [4.413, 2.364, 6.932], [7.365, 9.927, 11.241], [8.202, 1.289, 9.292], [1.683, 6.118, 12.756], [1.189, 4.68, 8.282], [5.832, 3.13, 6.624], [0.714, 0.338, 12.929], [2.469, 7.542, 7.663], [9.342, 5.638, 5.735], [1.525, 7.226, 11.574], [4.759, 0.636, 11.917], [9.357, 4.074, 6.182], [6.7, 7.83, 8.648], [0.802, 9.751, 7.662], [3.904, 4.273, 10.936], [0.252, 5.694, 9.144], [4.373, 0.968, 6.084], [9.897, 6.681, 8.143], [2.63, 5.498, 6.2], [6.292, 4.538, 9.574], [3.447, 0.871, 9.085], [9.883, 2.312, 11.856], [0.545, 10.024, 10.36], [4.874, 7.285, 13.312], [1.138, 6.627, 10.157], [7.42, 2.819, 6.904], [1.883, 1.278, 8.902], [1.996, 2.809, 12.359], [0.444, 3.66, 6.094], [4.423, 2.023, 8.52], [1.805, 4.212, 6.826], [0.62, 0.262, 8.902], [6.357, 0.536, 11.842], [3.784, 10.035, 8.224], [9.432, 7.019, 6.603], [6.34, 7.835, 7.07], [6.418, 8.644, 11.22], [9.679, 4.805, 9.919], [6.505, 7.38, 10.191], [-0.156, 5.275, 15.047], [8.34, 2.939, 5.496], [7.462, 1.465, 7.837], [0.562, 8.006, 18.01], [3.849, 0.523, 10.599], [3.796, 8.387, 12.845], [3.55, 3.426, 12.245], [0.419, 3.81, 15.263], [3.541, 6.37, 7.248], [8.438, 3.956, 7.58], [7.745, 10.3, 9.733], [2.795, 9.296, 5.926], [8.285, 2.774, 12.03], [5.598, 9.187, 6.506], [8.818, 9.898, 12.038], [0.24, 7.899, 6.059], [-0.086, 9.751, 11.802], [7.083, 2.933, 20.177], [1.876, 4.942, 18.221], [1.528, 10.001, 18.104], [8.422, 6.686, 16.545], [7.082, 9.934, 20.178], [3.244, 1.179, 20.674], [8.234, 4.635, 18.571], [0.579, 6.428, 21.769], [7.126, 1.181, 22.134], [9.611, 6.43, 20.375], [9.61, 2.93, 20.377], [6.904, 3.13, 18.066], [1.873, 4.679, 22.145], [0.579, 2.928, 21.77], [6.46, 4.541, 14.692], [0.12, 2.523, 14.296], [8.283, 1.187, 18.55], [7.126, 4.681, 22.132], [5.833, 2.928, 21.764], [3.022, 7.934, 18.506], [8.496, 4.68, 20.662], [1.715, 2.944, 18.045], [5.055, 5.816, 14.619], [6.874, 9.878, 18.039], [9.933, 1.179, 22.19], [5.784, 4.68, 17.837], [8.32, 8.321, 18.541], [4.687, 1.178, 22.195], [3.282, 6.535, 15.767], [2.978, 0.992, 18.495], [0.579, 9.928, 21.77], [9.932, 4.68, 22.191], [1.833, 6.432, 20.188], [2.862, 9.69, 16.548], [9.477, 8.248, 16.684], [5.764, 1.293, 18.06], [4.287, 0.979, 16.736], [9.609, 9.928, 20.379], [0.404, 8.278, 12.2], [5.791, 6.83, 16.19], [4.357, 9.929, 20.382], [5.833, 6.428, 21.763], [1.874, 1.182, 22.146], [4.686, 8.178, 22.195], [1.513, 6.419, 14.669], [8.496, 1.179, 20.662], [0.442, 1.213, 18.354], [1.831, 2.933, 20.187], [7.084, 6.433, 20.177], [7.021, 6.34, 17.909], [0.12, 3.086, 16.72], [1.874, 8.181, 22.144], [3.246, 8.178, 20.672], [8.313, 9.99, 16.555], [1.697, 10.013, 14.803], [4.686, 4.679, 22.195], [7.125, 8.18, 22.132], [7.815, 2.52, 16.277], [4.367, 8.056, 16.9], [9.391, 1.283, 16.912], [9.932, 8.178, 22.192], [4.357, 2.929, 20.382], [2.647, 8.431, 14.044], [5.833, 9.928, 21.764], [8.497, 8.179, 20.662], [0.444, 8.04, 15.24], [5.774, 8.084, 18.364], [5.418, 9.765, 16.518], [4.358, 6.428, 20.38], [3.244, 4.678, 20.674], [1.831, 9.935, 20.188], [2.705, 1.241, 14.921], [7.968, 4.942, 10.333], [3.399, 2.968, 15.039], [5.152, 2.208, 15.318], [7.709, 2.176, 13.427], [1.7, 6.683, 18.439], [1.991, 4.141, 15.15], [3.299, 2.862, 16.884], [0.341, 10.355, 16.308], [6.794, 2.842, 14.756], [4.273, 9.937, 12.898]]}, "run_times": ["melt and quench of 2 cells with the learned potential PET-MAD, 64 runs (154 atoms): 1,910 to 7,190 s each on 4 vCPUs (AMD EPYC, Intel Xeon).", "r²SCAN relaxation, 128 runs (154 atoms): 103 to 840 s each on 16 vCPUs (AMD EPYC, Intel Xeon).", "HSE06 single point, 4 runs (154 atoms): 361 to 595 s each on 16 vCPUs (AMD EPYC)."]}